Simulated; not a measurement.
{"formula": "Gd4Te3Se4", "space_group": "C2/m", "property": "orbital make-up of the electronic states", "method": {"name": "r²SCAN+rVV10, with Löwdin's projections of the states", "program": "our DFT code", "known_error": "In our tests on 61 crystals, our DFT code and VASP agreed within 0.05 eV on a centre and 1 point on a share nine times in ten, but another choice of orbitals often changes a share by 10 to 60% of itself, and typically moves a centre by 0.1 eV, or by 0.3 for an early metal's d and 0.7 for a metal's p."}, "notes": ["Our DFT code projects the states on free atoms' orbitals, made orthogonal by Löwdin's method, and our own script averages over energy, so counts and shares are approximate.", "A shell's centre is the mean energy of the middle 80% of its filled states, over all its element's atoms, and its marks are the means around their 10% and 90% points. Its count includes its share of the bonds, so a formally empty shell has one too.", "r²SCAN puts Gd's filled 4f states about 3 eV too high, and its empty ones too low.", "Energies are from the valence-band top, and states are counted down to −12 eV, or −17 for Gd 5d, Te 5s, Te 5p and Se 4p. A shell may have gaps between its marks, so its centre is a mean and needn't be a level. Weight in a distant band can pull a mark far out, and the centre too.", "The shares of the highest filled and the lowest empty state are means over any states that are degenerate with them. Those within 0.3 eV can differ, since a flatter band nearby can outweigh that state.", "The rest of the states lies in shells that aren't named, such as most elements' outer s, or in no orbital, as between the atoms. Most metals' empty p shells aren't projected on, so their neighbours' counts and shares take in part of that weight.", "The d shell of Gd is wide enough to take in part of the neighbours' states, so its weight in the filled states can be too high.", "These states are calculated without spin–orbit coupling, which would split Gd 4f, Se 4p and Te 5p.", "The remaining notes are on the crystal's structure and ground state.", "The gap in r²SCAN+rVV10 is typically 20 to 30% too narrow, by our tests.", "r²SCAN+rVV10 can choose the wrong magnetic order, or give one to a crystal that really has none."], "structure": {"cell": {"a": 7.038, "b": 14.023, "c": 7.018, "beta": 105.41}, "sites": [["Gd", "8j", 0.2407, 0.3426, 0.7443], ["Te", "2a", 0, 0, 0], ["Te", "4i", 0.3769, 0, 0.6249], ["Se", "4g", 0, 0.2897, 0], ["Se", "4h", 0, 0.2046, 0.5]], "relaxed_in": "r²SCAN+rVV10", "starting_structure": "a calculated one, made by putting other elements into a structure from the Materials Project or the Crystallography Open Database and relaxing it with the learned potential PET-OMat"}, "values": {"filled_shells": {"Gd 5d": {"electrons_per_atom": 1.9, "centre_eV": null, "lower_mark_eV": null, "upper_mark_eV": -0.7}, "Gd 4f": {"electrons_per_atom": 7.1, "centre_eV": -4.65, "lower_mark_eV": -4.7, "upper_mark_eV": -4.6}, "Te 5s": {"electrons_per_atom": 1.8, "centre_eV": -10.25, "lower_mark_eV": -11.9, "upper_mark_eV": -8.0}, "Te 5p": {"electrons_per_atom": 4.4, "centre_eV": -1.86, "lower_mark_eV": -3.5, "upper_mark_eV": -0.3}, "Se 4p": {"electrons_per_atom": 4.6, "centre_eV": -1.87, "lower_mark_eV": -3.3, "upper_mark_eV": -0.5}}, "shares_within_0.3_eV_of_the_valence_band_top_percent": {"Te 5p": 50, "Se 4p": 33, "Gd 5d": 12, "Gd 4f": 3, "the rest": 2}, "shares_within_0.3_eV_of_the_conduction_band_bottom_percent": {"Te 5p": 54, "Gd 5d": 25, "Gd 4f": 12, "Se 4p": 2, "Te 5s": 1, "the rest": 6}, "shares_of_the_highest_filled_state_percent": {"Te 5p": 48, "Se 4p": 36, "Gd 5d": 10, "Gd 4f": 4, "the rest": 2}, "shares_of_the_lowest_empty_state_percent": {"Te 5p": 46, "Gd 5d": 33, "Gd 4f": 9, "Se 4p": 3, "Te 5s": 1, "the rest": 8}}, "ground_state": {"method": "r²SCAN+rVV10", "program": "our DFT code", "energy_above_hull_meV_per_atom": 19, "magnetic_order": "antiferromagnetic"}, "notes_on_the_results": {"notes": ["Part of Gd 5d lies far down, among the s bands, which pull its lower mark down to −10.5 eV, and can pull its centre too, which comes out at −2.79 eV, so neither is given as a value."]}, "run_times": {"this_property": ["Our DFT code, r²SCAN+rVV10 single point with density of states (11 atoms, 4×4×4 k-mesh, 648-point k-mesh for the density of states, spin-polarised): 4.3 min on 16 vCPUs (Intel Xeon)."]}}